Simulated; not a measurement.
{"formula": "CuI", "space_group": "F-43m", "property": "the optical frequencies, with the atoms that move in each", "method": {"name": "lattice dynamics at Γ, starting from the crystal as relaxed in r²SCAN+D4", "program": "our DFT code", "run_in": "r²SCAN+D4", "as_run": ["Our DFT code calculated the vibrations at Γ from displacements in r²SCAN+D4, for the relaxed crystal."], "in_general": "The harmonic frequencies at the zone centre of the primitive cell are calculated in the ground state's own method and magnetic order, for a metal or an insulator. They leave out the longitudinal shift, anharmonicity and the rest of the zone, so they can't show that a crystal is stable. Against 15 or more crystals' measurements, r²SCAN's and HSE06's highest frequency was typically 2 or 3% off, more if soft. Our DFT code gives the force constants, or VASP the forces on displaced atoms, from which our own scripts take them. The scripts impose the crystal's symmetry and the acoustic sum rule, and find the modes."}, "notes": ["Our DFT code calculated the vibrations at Γ from displacements in r²SCAN+D4, for the relaxed crystal."], "values": {"lowest_optical_vibration_at_Γ_in_cm⁻¹": 136, "highest_vibration_at_Γ_without_the_longitudinal_shift_in_cm⁻¹": 136}, "structure": {"cell": {"a": 5.993}, "sites": [["Cu", "4a", 0, 0, 0], ["I", "4c", 0.25, 0.25, 0.25]], "relaxed_in": "r²SCAN+D4", "starting_structure": "a measured one from the Crystallography Open Database"}, "notes_on_the_results": {"notes": ["Optical vibrations at Γ in cm⁻¹: 136 (×3). Its kinetic energy is 67% Cu and 33% I. In a polar crystal these are the transverse frequencies.", "Each element's frequency in cm⁻¹, if one of its atoms moved in every primitive cell, all in step, with the other atoms held, as a root mean square over sites and directions: Cu 111 and I 78. The root mean square of all the frequencies at Γ, with the three acoustic ones as zero, is 96 cm⁻¹."]}, "run_times": {"this_calculation": ["Our DFT code, r²SCAN+D4 finite-difference Γ-point phonons with their ground state (2 atoms, 7×7×7 k-mesh): 27 s on 4 vCPUs (Intel Xeon)."]}}